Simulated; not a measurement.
{"material": "Re₂P on diamond(001)", "family": "contacts to diamond", "design": {"semiconductor": "diamond", "face": "(001)", "contact": "Re2P", "termination": null}, "name": "Re₂P on diamond(001)", "semiconductor": "diamond", "semiconductor_face": "(001)", "contact": "Re2P", "contact_structure": "relaxed from COD 9009204", "contact_space_group": "Pnma", "spin": "none, so any magnetic order is left out", "terminating_element": null, "segregated_element": null, "method": "Periodic cells of alternating semiconductor and contact, each with two interfaces and its own orientation of the contact, which takes the strain. The learned potential PET-MAD chose each cell's endings and arrangement. Our DFT code then relaxed all but the semiconductor's middle in r²SCAN (PAW, 480 eV). A barrier joins r²SCAN's Fermi level to the bulk's HSE06 band edges through the electrostatic potential in that middle, with spin–orbit coupling in the valence edge. It and the interface energy are means of the cell's two interfaces. The interface energy is against the bulk semiconductor and the strained contact, whose strain energy is the learned potential's, at the chemical potentials given, which are in the middle of any range that is left free, and against the pure element for any added atoms. That with no reservoir has each cell at the potentials that favour it least, of those that the two crystals allow. A relaxation has settled once its forces are under 0.12 eV/Å and the next step promises under 0.03 eV, or once they are under 0.35 eV/Å and two steps have gained under 0.03 eV.", "check_against_measurements": {"summary": "This method failed its comparison with measurements on such contacts. Against published hole barriers of 38 contacts on bare or terminated diamond, it was 0.62 eV off (root mean square), and 0.31 eV too high on average. The difference between two contacts or terminations was 0.66 eV off, which ties with the 0.67 eV of predicting none. Compounds and interface energies are unchecked. That comparison came before terminated faces were made to keep their order, and a rerun of most of those cases was no better. The calculated gap is 5.30 eV, against a measured 5.47 (as quoted by Baumann and Nemanich, Journal of Applied Physics 83, 2072, 1998). So these values are this method's, and aren't known to be a real contact's.", "properties": {}}, "notes": ["with one cell, the barrier is that of the arrangement found, and another search could give a different one", "every interface is clean and at 0 K; the search lets the outer 3 to 4 Å of each crystal mix, which for a reactive metal can take up most or all of the contact, as that may be only 11 Å thick", "the search is short and can miss the lowest arrangement, and the barriers have no image lowering or band bending", "the k-mesh is shifted to leave out the zone's centre, so states at a band's very edge aren't sampled; a negative barrier means that the Fermi level lies in the band, and its size is rough", "VASP supplied the band edges' small steps from the k-mesh to the true extrema, and the spin–orbit shift"], "electron_barrier_eV": 4.37, "hole_barrier_eV": 0.93, "hse06_band_gap_eV": 5.3, "interface_energy_J_per_m2": 4.13, "interface_energy_with_no_reservoir_J_per_m2": 4.36, "values_are": "means over the cells", "cells_without_a_result": 0, "barrier_standard_error_eV": 0.14, "barrier_standard_error_is": "from the 0.14 eV by which such a contact's cells usually scatter", "chemical_potentials_against_the_elements_eV": {"C": 0.0, "Re": -0.23, "P": -0.46}, "cells": [{"contact_face": "(001)", "contact_strains_percent": [1.8, -4.4], "area_angstrom2": 31.7, "formula": "C105P18Re32", "electron_barrier_eV": 4.37, "hole_barrier_eV": 0.93, "interface_energy_J_per_m2": 4.13, "rough_electron_barriers_at_the_semiconductors_upper_and_lower_faces_from_the_field_in_its_middle_eV": [4.27, 4.46], "k_mesh": [6, 6, 1], "largest_force_eV_per_angstrom": 0.201, "relaxation_settled": true, "thickest_mixed_layer_angstrom": 0.0, "contact_atoms": 50, "contact_atoms_over_3.6_angstrom_from_the_semiconductors": 36, "structure_from_the_learned_potential": {"lattice_angstrom": [[2.518, 5.035, 0.0], [-5.035, 2.518, 0.0], [-0.667, 0.635, 40.651]], "species": ["P", "P", "Re", "Re", "Re", "Re", "P", "P", "C", "C", "C", "C", "C", "C", "C", "C", "C", "C", "C", "C", "C", "C", "C", "C", "C", "C", "C", "C", "C", "C", "C", "C", "C", "C", "C", "C", "C", "C", "C", "C", "C", "C", "C", "C", "C", "C", "C", "C", "C", "C", "C", "C", "C", "C", "C", "C", "C", "C", "C", "C", "C", "C", "C", "C", "C", "C", "C", "C", "C", "C", "C", "C", "C", "C", "C", "C", "C", "C", "C", "C", "C", "C", "C", "C", "C", "C", "C", "C", "C", "C", "C", "C", "C", "C", "C", "C", "C", "C", "C", "C", "C", "C", "C", "C", "C", "C", "C", "C", "C", "C", "C", "C", "C", "P", "P", "Re", "Re", "Re", "P", "Re", "P", "Re", "Re", "Re", "Re", "P", "P", "Re", "Re", "Re", "Re", "P", "P", "Re", "Re", "Re", "Re", "P", "P", "Re", "Re", "Re", "Re", "P", "P", "Re", "Re", "Re", "Re", "P", "P", "Re", "Re", "Re", "Re"], "cartesian_positions_angstrom": [[-0.665, 3.513, -14.085], [-3.35, 4.408, -13.032], [1.231, 4.181, -12.887], [-1.252, 5.402, -12.845], [-0.26, 1.397, -11.912], [-2.572, 2.65, -11.652], [-2.19, 6.811, -11.215], [-0.005, 4.749, -10.963], [0.021, 6.268, -9.855], [-0.015, 1.778, -9.794], [-2.513, 4.083, -9.773], [-2.49, 5.874, -9.696], [-0.004, 3.427, -9.663], [-1.264, 1.342, -8.959], [-3.784, 3.88, -8.949], [-1.223, 6.225, -8.906], [1.283, 3.704, -8.865], [-1.272, 3.782, -8.861], [-3.791, 2.53, -8.078], [1.301, 5.047, -8.06], [-1.322, 2.531, -7.982], [-1.202, 5.024, -7.965], [-3.764, 5.029, -7.933], [-2.506, 7.558, -7.152], [-2.543, 2.53, -7.12], [0.035, 5.037, -7.119], [-0.01, 2.518, -7.099], [-2.497, 5.033, -7.087], [-0.004, 6.298, -6.231], [-0.003, 1.258, -6.23], [-2.501, 6.299, -6.229], [0.013, 3.779, -6.222], [-2.521, 3.782, -6.212], [-1.254, 3.778, -5.333], [-1.254, 6.294, -5.333], [-1.258, 1.264, -5.342], [1.271, 3.777, -5.338], [-3.777, 3.776, -5.334], [-1.261, 5.036, -4.444], [1.256, 5.037, -4.452], [-3.776, 5.035, -4.448], [-3.776, 2.52, -4.447], [-1.255, 2.52, -4.446], [0.0, 5.036, -3.561], [-2.518, 2.518, -3.561], [-2.518, 5.036, -3.561], [0.0, 0.0, -3.561], [0.0, 2.518, -3.561], [0.0, 6.294, -2.67], [-2.518, 3.777, -2.67], [-2.518, 6.294, -2.67], [0.0, 1.259, -2.67], [0.0, 3.777, -2.67], [1.259, 3.777, -1.78], [-1.259, 1.259, -1.78], [-1.259, 3.777, -1.78], [-1.259, 6.294, -1.78], [-3.777, 3.777, -1.78], [1.259, 5.036, -0.89], [-1.259, 2.518, -0.89], [-1.259, 5.036, -0.89], [-3.777, 2.518, -0.89], [1.259, 2.518, -0.89], [-2.518, 5.036, 0.0], [0.0, 0.0, 0.0], [0.0, 2.518, 0.0], [0.0, 5.036, 0.0], [-2.518, 2.518, 0.0], [-2.518, 6.294, 0.89], [0.0, 1.259, 0.89], [0.0, 3.777, 0.89], [-2.518, 1.259, 0.89], [-2.518, 3.777, 0.89], [-1.259, 3.777, 1.78], [-1.259, 6.294, 1.78], [-3.777, 3.777, 1.78], [1.259, 3.777, 1.78], [-1.259, 1.259, 1.78], [-1.259, 5.036, 2.67], [-3.777, 2.518, 2.67], [1.259, 2.518, 2.67], [1.259, 5.036, 2.67], [-1.259, 2.518, 2.67], [0.0, 2.518, 3.561], [0.0, 5.036, 3.561], [-2.518, 2.518, 3.561], [-2.518, 5.036, 3.561], [0.0, 0.0, 3.561], [-2.52, 3.779, 4.441], [0.003, 3.769, 4.45], [0.005, 1.262, 4.453], [-2.513, 6.297, 4.457], [0.003, 6.294, 4.449], [-1.265, 3.758, 5.32], [-1.25, 6.298, 5.333], [-3.77, 3.792, 5.34], [1.254, 3.778, 5.356], [-1.254, 1.25, 5.349], [-1.246, 5.004, 6.182], [-3.771, 2.554, 6.208], [-1.268, 2.501, 6.238], [1.265, 2.536, 6.256], [1.26, 5.025, 6.257], [-2.449, 5.03, 7.116], [-0.039, 5.008, 7.132], [-4.99, 2.497, 7.132], [-2.54, 2.519, 7.136], [-0.036, 2.526, 7.162], [-0.341, 6.28, 7.966], [-2.452, 3.79, 7.995], [-0.095, 1.234, 7.99], [-2.194, 6.272, 8.004], [0.001, 3.78, 8.054], [-3.767, 3.946, 9.152], [-1.455, 1.029, 9.224], [1.364, 3.67, 9.766], [-1.244, 4.256, 9.771], [-0.77, 2.216, 11.217], [-1.744, 6.27, 11.227], [-3.279, 3.423, 11.3], [0.816, 5.161, 11.729], [-1.179, 4.479, 12.676], [1.371, 3.164, 12.689], [0.07, 0.657, 13.465], [-2.426, 1.954, 13.446], [-0.507, 2.623, 14.529], [-3.036, 3.89, 14.564], [0.526, 4.71, 14.96], [-1.98, 5.987, 14.94], [0.154, 0.821, 16.24], [-2.366, 2.073, 16.244], [1.204, 2.929, 16.637], [-1.312, 4.176, 16.648], [0.606, 4.87, 17.757], [-1.914, 6.125, 17.752], [-0.652, 2.353, 18.488], [-3.17, 3.609, 18.489], [-0.052, 0.408, 19.606], [-2.566, 1.67, 19.613], [1.413, 3.337, 20.013], [-1.105, 4.595, 20.009], [-0.727, 2.202, 21.293], [-3.241, 3.461, 21.293], [0.741, 5.14, 21.7], [-1.776, 6.397, 21.698], [1.341, 3.191, 22.801], [-1.174, 4.453, 22.796], [0.087, 0.676, 23.53], [-2.422, 1.955, 23.588], [-0.47, 2.583, 24.751], [-3.089, 3.9, 24.737], [0.533, 4.739, 25.007], [-1.974, 5.974, 25.001], [0.15, 0.754, 26.411], [-2.408, 2.035, 26.389]]}, "structure_relaxed_in_r2scan": {"lattice_angstrom": [[2.518, 5.035, 0.0], [-5.035, 2.518, 0.0], [-0.671, 0.837, 40.65]], "species": ["P", "P", "Re", "Re", "Re", "Re", "P", "P", "C", "C", "C", "C", "C", "C", "C", "C", "C", "C", "C", "C", "C", "C", "C", "C", "C", "C", "C", "C", "C", "C", "C", "C", "C", "C", "C", "C", "C", "C", "C", "C", "C", "C", "C", "C", "C", "C", "C", "C", "C", "C", "C", "C", "C", "C", "C", "C", "C", "C", "C", "C", "C", "C", "C", "C", "C", "C", "C", "C", "C", "C", "C", "C", "C", "C", "C", "C", "C", "C", "C", "C", "C", "C", "C", "C", "C", "C", "C", "C", "C", "C", "C", "C", "C", "C", "C", "C", "C", "C", "C", "C", "C", "C", "C", "C", "C", "C", "C", "C", "C", "C", "C", "C", "C", "P", "P", "Re", "Re", "Re", "P", "Re", "P", "Re", "Re", "Re", "Re", "P", "P", "Re", "Re", "Re", "Re", "P", "P", "Re", "Re", "Re", "Re", "P", "P", "Re", "Re", "Re", "Re", "P", "P", "Re", "Re", "Re", "Re", "P", "P", "Re", "Re", "Re", "Re"], "cartesian_positions_angstrom": [[-0.707, 3.441, -14.092], [-3.424, 4.382, -13.07], [1.2, 4.166, -12.897], [-1.293, 5.348, -12.878], [-0.339, 1.376, -11.931], [-2.546, 2.67, -11.644], [-2.198, 6.766, -11.237], [-0.028, 4.733, -10.97], [0.017, 6.25, -9.857], [-0.024, 1.783, -9.803], [-2.514, 4.099, -9.771], [-2.502, 5.868, -9.705], [-0.008, 3.43, -9.664], [-1.266, 1.332, -8.962], [-3.792, 3.878, -8.958], [-1.236, 6.222, -8.919], [1.276, 3.704, -8.872], [-1.278, 3.776, -8.864], [-3.797, 2.531, -8.092], [1.295, 5.044, -8.066], [-1.324, 2.526, -7.989], [-1.209, 5.018, -7.974], [-3.773, 5.027, -7.937], [-2.508, 7.558, -7.159], [-2.549, 2.522, -7.13], [0.028, 5.033, -7.126], [-0.015, 2.516, -7.099], [-2.503, 5.03, -7.092], [-0.004, 6.294, -6.238], [-0.008, 1.255, -6.235], [-2.513, 6.298, -6.234], [0.007, 3.777, -6.224], [-2.524, 3.774, -6.221], [-1.258, 3.774, -5.336], [-1.259, 6.295, -5.344], [-1.263, 1.258, -5.344], [1.261, 3.778, -5.337], [-3.781, 3.776, -5.339], [-1.261, 5.036, -4.451], [1.257, 5.037, -4.45], [-3.776, 5.035, -4.449], [-3.776, 2.518, -4.451], [-1.256, 2.516, -4.45], [0.0, 5.036, -3.561], [-2.518, 2.518, -3.561], [-2.518, 5.036, -3.561], [0.0, 0.0, -3.561], [0.0, 2.518, -3.561], [0.0, 6.294, -2.67], [-2.518, 3.777, -2.67], [-2.518, 6.294, -2.67], [0.0, 1.259, -2.67], [0.0, 3.777, -2.67], [1.259, 3.777, -1.78], [-1.259, 1.259, -1.78], [-1.259, 3.777, -1.78], [-1.259, 6.294, -1.78], [-3.777, 3.777, -1.78], [1.259, 5.036, -0.89], [-1.259, 2.518, -0.89], [-1.259, 5.036, -0.89], [-3.777, 2.518, -0.89], [1.259, 2.518, -0.89], [-2.518, 5.036, 0.0], [0.0, 0.0, 0.0], [0.0, 2.518, 0.0], [0.0, 5.036, 0.0], [-2.518, 2.518, 0.0], [-2.518, 6.294, 0.89], [0.0, 1.259, 0.89], [0.0, 3.777, 0.89], [-2.518, 1.259, 0.89], [-2.518, 3.777, 0.89], [-1.259, 3.777, 1.78], [-1.259, 6.294, 1.78], [-3.777, 3.777, 1.78], [1.259, 3.777, 1.78], [-1.259, 1.259, 1.78], [-1.259, 5.036, 2.67], [-3.777, 2.518, 2.67], [1.259, 2.518, 2.67], [1.259, 5.036, 2.67], [-1.259, 2.518, 2.67], [0.0, 2.518, 3.561], [0.0, 5.036, 3.561], [-2.518, 2.518, 3.561], [-2.518, 5.036, 3.561], [0.0, 0.0, 3.561], [-2.522, 3.778, 4.447], [-0.002, 3.771, 4.449], [-0.002, 1.26, 4.45], [-2.519, 6.295, 4.454], [0.003, 6.294, 4.45], [-1.266, 3.768, 5.331], [-1.251, 6.3, 5.336], [-3.78, 3.791, 5.342], [1.252, 3.778, 5.351], [-1.255, 1.256, 5.349], [-1.255, 5.021, 6.195], [-3.774, 2.545, 6.221], [-1.273, 2.508, 6.238], [1.253, 2.533, 6.245], [1.259, 5.027, 6.241], [-2.477, 5.046, 7.105], [-0.024, 5.024, 7.129], [-5.008, 2.507, 7.134], [-2.533, 2.53, 7.153], [-0.042, 2.539, 7.159], [-0.232, 6.277, 7.98], [-2.45, 3.813, 7.978], [-0.074, 1.248, 7.981], [-2.344, 6.276, 7.999], [0.002, 3.798, 8.05], [-3.747, 3.974, 9.121], [-1.392, 1.053, 9.224], [1.336, 3.693, 9.757], [-1.258, 4.492, 9.737], [-0.797, 2.358, 11.178], [-1.775, 6.465, 11.195], [-3.313, 3.617, 11.288], [0.75, 5.308, 11.663], [-1.216, 4.642, 12.65], [1.301, 3.33, 12.673], [-0.006, 0.781, 13.412], [-2.498, 2.064, 13.404], [-0.576, 2.756, 14.472], [-3.095, 4.032, 14.467], [0.459, 4.83, 14.966], [-2.046, 6.117, 14.939], [0.094, 0.951, 16.195], [-2.434, 2.198, 16.203], [1.136, 3.057, 16.581], [-1.38, 4.301, 16.599], [0.541, 5.003, 17.727], [-1.981, 6.251, 17.721], [-0.72, 2.476, 18.451], [-3.239, 3.729, 18.452], [-0.122, 0.522, 19.575], [-2.637, 1.789, 19.593], [1.344, 3.454, 20.001], [-1.172, 4.716, 19.972], [-0.794, 2.32, 21.227], [-3.312, 3.584, 21.229], [0.676, 5.254, 21.675], [-1.85, 6.518, 21.672], [1.268, 3.303, 22.806], [-1.249, 4.562, 22.766], [0.024, 0.814, 23.488], [-2.49, 2.072, 23.529], [-0.55, 2.713, 24.702], [-3.146, 4.018, 24.701], [0.444, 4.878, 24.96], [-2.014, 6.106, 24.969], [0.091, 0.896, 26.36], [-2.463, 2.169, 26.303]]}}], "notes_on_the_results": {"notes": ["the search could add or remove atoms at the chemical potentials given, as if from a reservoir, and the interface energy includes what that gained; had the two crystals been their only source, with pure elements left over, the same cells would give 4.36 J/m², or less if those elements reacted in turn"]}, "run_times": ["structure search with the learned potential PET-MAD (155 atoms): 586 s on 16 vCPUs (Intel Xeon).", "r²SCAN relaxation in our DFT code (155 atoms): 225 s on 16 vCPUs (AMD EPYC).", "r²SCAN single point in our DFT code (155 atoms): 599 s on 16 vCPUs (AMD EPYC)."]}